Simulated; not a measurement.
{"material": "amorphous SiO₂/largely crystalline HfO₂ with an oxide layer of 50% Ge and 50% Ra", "family": "dipole layers between amorphous silica and largely crystalline hafnia", "design": {"dopant": "Ra", "codopant": "Ge", "share": 50}, "added_cations_1e14_per_cm2": {"Ge": 3.63, "Ra": 3.63}, "method": "Learned potentials made this structure. NEP89 quenched the two films, and PET-MAD relaxed them, and then, with every mass set to 25 u, melted the middle of the stack at 5000 K, held it at 3200 K for 4.5 ps, cooled it to 1400 K in 9 ps and then to 100 K, and relaxed it. r²SCAN at 500 eV (PAW, Γ point, dipole correction) then relaxed it for up to 12 steps, towards 0.12 eV/Å. Atoms tagged 0 stayed where the potentials put them, and those tagged 2 moved as one body. The undoped stacks' and crystalline oxides' values were calculated beforehand in the DFT code, with the same PAW files. A threshold shift is the vacuum step of a blank, which is the same stack with a layer of HfO₂, less this stack's.", "check_against_measurements": "This method missed its check: for six elements, differences between mean shifts were 0.32 V off, where 0.25 was allowed and predicting no change gives 0.44. That supports a large change's direction, and not its size. The other quantities are unchecked. No measured shift was compared for Ge. No measured shift was compared for Ra.", "limits": "There is no silicon channel, gate metal or fixed charge, and the layer was put at the interface by hand. The potentials have no explicit long-range electrostatics. PET-MAD's energies favour large dipoles more than r²SCAN's do, so it probably exaggerates differences between layers. The slab's free faces can set its gap. The melt's height is fixed by an assumed volume for each oxide, which the added thickness mostly repeats.", "note": "This is one small glass. Its step scatters from glass to glass by 0.6 to 1.2 V, depending on the layer, so only the mean of many is a prediction. A state's shares are as the DFT code divides it among the atoms, and another division would give other shares.", "zero_of_the_shifts": "The blank only adds HfO₂ to HfO₂, which should shift nothing, yet its vacuum step lies 0.26 ± 0.05 V from that of the stack with no layer, for an unknown cause. So the zero of these shifts is unsure by about that much, and those from the blank were mostly more negative than the measured ones.", "threshold_shift_of_all_cells_V": {"mean": -0.895, "standard_error": 0.082, "cells": 118, "mean_from_the_stack_with_no_layer": -0.644}, "r2SCAN": {"vacuum_step_hafnia_less_silica_eV": -1.96, "slab_gap_eV": 3.663, "highest_filled_state_shares": {"O": 0.93, "Si": 0.01, "Hf": 0.03, "Ra": 0.03, "Ge": 0.0}, "lowest_empty_state_shares": {"O": 0.39, "Si": 0.0, "Hf": 0.6, "Ra": 0.0, "Ge": 0.0}, "threshold_shift_V": 1.226, "largest_force_left_eV_per_angstrom": 0.09, "dopants": {"Ge": {"effective_coordination_number": 4.33, "oxygen_bond_angstrom": 1.792, "share_of_its_oxygens_on_Si": 0.33, "share_of_its_oxygens_on_Hf": 0.4}, "Ra": {"effective_coordination_number": 6.47, "oxygen_bond_angstrom": 2.845, "share_of_its_oxygens_on_Si": 0.33, "share_of_its_oxygens_on_Hf": 0.58}}, "Si_O_Si_bridges": 44, "oxygens_on_one_Si": 8, "O_O_bonds": 0}, "structure_from_the_learned_potentials": {"cell_angstrom": [10.5, 10.5, 30.0], "elements": "O O Si O O O O O O O Si O O O Si Si O O Si Si O O Si Si O O Si O Si Si O Si Si Si Si Si O Si Si O Si O Si O O O O O Si O O O O O O Si O O O O O O O Si O O Si O O O O O O Hf Hf Hf O O O Hf O O O O O Hf O O O Hf Hf Hf O O O Hf O O O O O Hf O O O O O O O Hf O O O O Hf O Hf O O Hf Hf O O O Hf O O O O O Hf O Hf Hf Hf Hf O Hf O O O Hf O Hf O Ra O Ge Ge Ge O Ge O O O O Ra Ra Ra O O O O O", "tags": "10100010110100101111011010000011100011111111101011110000100000100001011122112221211122111112122221211212212122121111121221112222222111121112222111111111111111111111", "positions_angstrom": [[8.54, 8.652, 10.28], [10.096, 2.97, 6.292], [1.151, 9.87, 11.566], [10.276, 7.886, 8.415], [8.275, 9.634, 7.772], [0.673, 5.413, 7.533], [8.397, 4.987, 10.497], [6.567, 9.819, 5.627], [1.503, 6.599, 10.001], [2.019, 3.108, 12.927], [7.968, 6.648, 6.641], [9.531, 4.546, 13.34], [10.433, 0.871, 7.836], [6.603, 4.826, 8.633], [5.158, 6.395, 12.136], [10.237, 1.318, 6.282], [4.692, 2.596, 13.143], [9.493, 2.021, 14.154], [8.857, 3.045, 13.095], [2.716, 7.452, 10.739], [8.426, 7.992, 5.785], [2.955, 3.909, 10.691], [10.35, 5.95, 13.198], [3.906, 7.888, 8.191], [1.633, 0.574, 12.478], [9.047, 0.356, 5.657], [1.273, 0.52, 8.667], [5.052, 3.951, 6.811], [8.095, 9.594, 6.159], [8.754, 8.41, 8.723], [6.095, 3.746, 11.044], [6.418, 8.802, 13.683], [3.197, 2.448, 9.971], [2.573, 0.771, 6.127], [4.541, 2.48, 7.262], [5.128, 10.182, 6.292], [3.667, 1.375, 11.087], [1.737, 4.233, 11.755], [8.984, 8.44, 11.808], [5.603, 10.214, 13.749], [6.807, 4.974, 10.226], [5.419, 7.676, 13.078], [5.842, 3.578, 12.658], [3.641, 6.44, 11.607], [2.062, 8.538, 11.737], [2.347, 10.496, 7.563], [7.248, 3.211, 13.369], [4.578, 6.407, 8.042], [9.482, 3.79, 10.329], [0.461, 4.125, 10.795], [6.194, 6.337, 10.889], [9.018, 2.679, 11.46], [7.896, 7.128, 8.21], [5.435, 1.147, 6.974], [3.135, 2.264, 6.466], [9.962, 4.317, 7.254], [6.965, 8.414, 15.124], [4.354, 2.448, 8.868], [2.32, 7.533, 7.952], [6.473, 6.124, 6.284], [8.878, 5.3, 6.531], [1.109, 0.936, 5.447], [3.803, 8.255, 9.775], [0.96, 6.769, 8.427], [9.624, 3.639, 8.701], [4.681, 8.892, 7.177], [5.628, 5.337, 7.434], [1.82, 1.937, 9.275], [3.78, 10.468, 5.368], [10.154, 9.514, 12.166], [1.355, 5.557, 12.645], [1.0, 10.073, 9.943], [5.789, 5.718, 22.622], [7.044, 2.216, 24.203], [0.384, 6.722, 16.566], [6.116, 2.182, 20.431], [8.512, 5.72, 22.808], [5.79, 2.217, 22.621], [5.752, 0.467, 24.578], [3.333, 7.404, 19.316], [5.75, 7.473, 24.577], [4.559, 3.893, 20.819], [4.613, 0.525, 20.876], [10.474, 6.443, 18.723], [0.497, 3.969, 24.569], [9.628, 7.468, 23.096], [2.726, 0.421, 17.232], [9.797, 7.535, 20.927], [7.131, 3.889, 20.525], [3.242, 0.474, 19.194], [8.534, 0.388, 19.442], [7.046, 9.215, 24.203], [9.862, 0.428, 21.024], [3.264, 2.219, 22.817], [5.792, 9.213, 22.619], [9.626, 3.968, 23.095], [0.498, 0.468, 24.57], [7.347, 9.128, 19.175], [8.514, 9.217, 22.809], [2.227, 2.497, 19.323], [7.157, 0.473, 20.953], [4.376, 7.471, 23.107], [9.902, 9.39, 18.908], [8.193, 7.466, 24.626], [2.938, 3.968, 24.629], [4.888, 7.455, 20.91], [5.75, 3.971, 24.578], [2.736, 7.307, 17.305], [8.191, 3.968, 24.621], [1.789, 9.217, 24.203], [10.335, 4.012, 20.787], [0.496, 7.468, 24.57], [4.742, 5.771, 18.868], [2.3, 5.423, 19.517], [5.996, 5.538, 20.501], [6.433, 3.865, 16.814], [0.601, 2.105, 20.453], [0.54, 5.712, 22.613], [9.988, 1.786, 18.857], [1.79, 5.716, 24.202], [7.045, 5.718, 24.202], [1.948, 7.549, 20.805], [2.084, 9.139, 18.863], [7.44, 6.311, 19.41], [9.627, 0.469, 23.097], [3.262, 9.221, 22.817], [2.937, 0.469, 24.632], [3.262, 5.72, 22.816], [0.536, 2.216, 22.615], [8.193, 0.467, 24.624], [4.378, 0.469, 23.108], [1.858, 0.403, 20.662], [8.789, 7.649, 18.847], [0.721, 9.206, 20.468], [5.846, 9.357, 20.51], [4.378, 3.971, 23.106], [4.772, 2.128, 18.744], [3.536, 3.987, 18.979], [0.921, 8.841, 16.168], [0.539, 9.214, 22.615], [8.51, 2.217, 22.809], [1.791, 2.218, 24.201], [2.936, 7.468, 24.63], [0.64, 5.899, 20.525], [0.042, 6.729, 14.583], [9.283, 9.936, 15.01], [3.182, 0.985, 14.404], [4.533, 0.124, 15.09], [2.467, 9.143, 16.889], [5.258, 2.636, 16.998], [0.417, 4.789, 16.62], [3.13, 1.675, 12.738], [5.404, 5.121, 13.139], [9.512, 6.971, 12.206], [8.966, 7.303, 16.914], [7.726, 8.965, 12.7], [8.691, 3.979, 18.084], [5.538, 6.442, 16.141], [1.327, 2.71, 15.575], [5.517, 1.138, 16.143], [3.954, 9.11, 15.79], [7.291, 1.772, 18.773], [4.506, 9.21, 19.012], [3.723, 3.593, 16.958]]}, "structure_after_r2SCAN": {"cell_angstrom": [10.5, 10.5, 30.0], "elements": "O O Si O O O O O O O Si O O O Si Si O O Si Si O O Si Si O O Si O Si Si O Si Si Si Si Si O Si Si O Si O Si O O O O O Si O O O O O O Si O O O O O O O Si O O Si O O O O O O Hf Hf Hf O O O Hf O O O O O Hf O O O Hf Hf Hf O O O Hf O O O O O Hf O O O O O O O Hf O O O O Hf O Hf O O Hf Hf O O O Hf O O O O O Hf O Hf Hf Hf Hf O Hf O O O Hf O Hf O Ra O Ge Ge Ge O Ge O O O O Ra Ra Ra O O O O O", "tags": "10100010110100101111011010000011100011111111101011110000100000100001011122112221211122111112122221211212212122121111121221112222222111121112222111111111111111111111", "positions_angstrom": [[8.53, 8.688, 10.266], [10.096, 2.97, 6.292], [1.157, 9.884, 11.553], [10.276, 7.886, 8.415], [8.275, 9.634, 7.772], [0.673, 5.413, 7.533], [8.4, 5.0, 10.482], [6.567, 9.819, 5.627], [1.502, 6.621, 10.001], [2.011, 3.148, 12.913], [7.968, 6.648, 6.641], [9.535, 4.597, 13.331], [10.433, 0.871, 7.836], [6.603, 4.826, 8.633], [5.163, 6.441, 12.089], [10.237, 1.318, 6.282], [4.684, 2.655, 13.132], [9.482, 2.061, 14.135], [8.861, 3.093, 13.089], [2.714, 7.478, 10.73], [8.426, 7.992, 5.785], [2.947, 3.923, 10.669], [10.348, 5.998, 13.153], [3.906, 7.888, 8.191], [1.633, 0.622, 12.41], [9.047, 0.356, 5.657], [1.273, 0.52, 8.667], [5.052, 3.951, 6.811], [8.095, 9.594, 6.159], [8.754, 8.41, 8.723], [6.08, 3.775, 11.028], [6.418, 8.836, 13.643], [3.2, 2.455, 9.971], [2.573, 0.771, 6.127], [4.541, 2.48, 7.262], [5.128, 10.182, 6.292], [3.7, 1.402, 11.087], [1.734, 4.259, 11.739], [8.992, 8.449, 11.782], [5.664, 10.286, 13.679], [6.812, 4.989, 10.218], [5.39, 7.75, 13.0], [5.839, 3.627, 12.644], [3.641, 6.45, 11.578], [2.088, 8.566, 11.74], [2.347, 10.496, 7.563], [7.252, 3.282, 13.342], [4.578, 6.407, 8.042], [9.482, 3.799, 10.326], [0.46, 4.154, 10.777], [6.205, 6.367, 10.852], [9.026, 2.701, 11.461], [7.896, 7.128, 8.21], [5.435, 1.147, 6.974], [3.135, 2.264, 6.466], [9.962, 4.317, 7.254], [6.896, 8.423, 15.09], [4.354, 2.448, 8.868], [2.32, 7.533, 7.952], [6.473, 6.124, 6.284], [8.878, 5.3, 6.531], [1.109, 0.936, 5.447], [3.803, 8.276, 9.765], [0.96, 6.769, 8.427], [9.624, 3.639, 8.701], [4.681, 8.892, 7.177], [5.628, 5.337, 7.434], [1.823, 1.931, 9.28], [3.78, 10.468, 5.368], [10.174, 9.501, 12.158], [1.355, 5.597, 12.612], [0.992, 10.057, 9.926], [5.895, 5.978, 22.501], [7.15, 2.476, 24.083], [0.494, 6.903, 16.464], [6.199, 2.435, 20.293], [8.618, 5.98, 22.688], [5.896, 2.477, 22.501], [5.858, 0.728, 24.458], [3.416, 7.624, 19.226], [5.856, 7.733, 24.457], [4.645, 4.128, 20.7], [4.698, 0.782, 20.772], [10.577, 6.727, 18.623], [0.603, 4.229, 24.449], [9.734, 7.729, 22.976], [2.772, 0.624, 17.141], [9.888, 7.798, 20.827], [7.205, 4.138, 20.393], [3.315, 0.729, 19.087], [8.611, 0.65, 19.325], [7.152, 9.475, 24.083], [9.938, 0.697, 20.909], [3.37, 2.479, 22.697], [5.898, 9.474, 22.499], [9.732, 4.229, 22.975], [0.604, 0.728, 24.45], [7.434, 9.398, 19.062], [8.62, 9.478, 22.689], [2.322, 2.749, 19.248], [7.242, 0.736, 20.846], [4.482, 7.731, 22.987], [9.985, 9.651, 18.795], [8.299, 7.727, 24.506], [3.044, 4.229, 24.509], [4.976, 7.707, 20.804], [5.856, 4.231, 24.458], [2.806, 7.48, 17.242], [8.297, 4.229, 24.501], [1.895, 9.478, 24.082], [10.403, 4.263, 20.698], [0.602, 7.728, 24.45], [4.832, 5.999, 18.747], [2.396, 5.648, 19.466], [6.086, 5.79, 20.372], [6.459, 4.044, 16.656], [0.669, 2.369, 20.311], [0.646, 5.973, 22.493], [10.074, 2.04, 18.725], [1.896, 5.976, 24.081], [7.151, 5.979, 24.082], [2.031, 7.791, 20.71], [2.166, 9.349, 18.759], [7.55, 6.6, 19.381], [9.733, 0.73, 22.977], [3.368, 9.481, 22.697], [3.043, 0.729, 24.512], [3.368, 5.98, 22.695], [0.642, 2.477, 22.495], [8.299, 0.727, 24.504], [4.484, 0.73, 22.988], [1.922, 0.646, 20.535], [8.87, 7.908, 18.708], [0.802, 9.447, 20.343], [5.934, 9.614, 20.38], [4.484, 4.231, 22.986], [4.837, 2.355, 18.62], [3.62, 4.231, 18.85], [1.025, 9.004, 16.055], [0.645, 9.474, 22.495], [8.616, 2.478, 22.688], [1.897, 2.478, 24.081], [3.042, 7.729, 24.51], [0.714, 6.142, 20.398], [0.03, 6.851, 14.498], [9.293, 9.92, 14.916], [3.187, 1.02, 14.363], [4.606, 0.241, 15.007], [2.542, 9.329, 16.813], [5.29, 2.828, 16.853], [0.616, 4.997, 16.583], [3.114, 1.721, 12.717], [5.402, 5.181, 13.107], [9.508, 6.962, 12.113], [9.068, 7.515, 16.811], [7.751, 8.948, 12.694], [8.731, 4.277, 17.914], [5.254, 6.472, 15.86], [1.307, 2.722, 15.598], [5.542, 1.303, 16.054], [4.033, 9.254, 15.762], [7.357, 2.014, 18.651], [4.574, 9.47, 18.929], [3.768, 3.807, 16.835]]}, "run_times": ["melt and quench of 2 cells with the learned potential PET-MAD, 64 runs (164 atoms): 2,034 to 4,594 s each on 4 vCPUs (AMD EPYC, Intel Xeon).", "r²SCAN relaxation, 128 runs (164 atoms): 271 to 3,019 s each on 16 vCPUs (AMD EPYC, Intel Xeon).", "HSE06 single point, 4 runs (164 atoms): 438 to 837 s each on 16 vCPUs (AMD EPYC, Intel Xeon)."]}